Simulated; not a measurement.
{"series": "Core levels after a step on bare wurtzite ZnO(10-10): a precursor of Zr dissociates at its bond to NMe₂", "what_changes": "the rest of the precursor", "about": "These values are gathered from the members' own records, and the series may have further members that aren't given here. A pair of members is compared in the methods that have both. The methods disagree on it if two put it in opposite orders, each by more than any stated margin, and it's otherwise too close to tell if one is within that margin. Signs are counted likewise. A percentage is null where the mean size is within the margin. Agreement between methods doesn't show that they're right.", "quantities": [{"quantity": "Zr 3d5/2 binding energy from the clean face's vacuum level, in eV", "methods_and_checks": ["Plane-wave PAW DFT in VASP 6.6.1, as the difference of total energies with and without a core hole, corrected on a surface for the hole's periodic images. Each functional takes the same structure, which r²SCAN+rVV10 in our DFT code relaxed, mostly from a learned potential's proposal. Each element's binding energies are tied to one measured line, so the functionals' agreement on their size shows little, and it's their changes between members that test them. The runs have a frozen core, and on our test molecules r²SCAN's 2p shifts of Al, Si, P and S were on average 6 to 7% larger than all-electron PySCF's, by up to 0.6 eV, and some metals' were off by as large a share or more. A small shift whose initial- and final-state parts nearly cancel can be off by a larger one. A member with unlike atoms of an element gives the sort that its note names. Unless the quantity names an element, that atom can be of another element from one member to the next, as the one that binds comes first. Outside metals each face has its own zero, its vacuum level, so a change of binding energy between faces includes that of their potentials, and spectra wouldn't show it as it stands. Members can differ in their site and coverage, and their own records have the known errors."], "members": [{"member": "Zr(NMe₂)₄", "note": "3d5/2 of Zr in C6H18N3Zr, bonded to 3 N, and to 2 O of the surface; its sort is unchecked against measurements", "r²SCAN": 186.55, "HSE06": 186.63, "PBEsol": 186.21}, {"member": "ZrCp(NMe₂)₃", "note": "3d5/2 of Zr in C9H17N2Zr, bonded to 2 N and 5 C, and to 2 O of the surface; its sort is unchecked against measurements", "r²SCAN": 186.99, "HSE06": 187.04, "PBEsol": 186.63}], "agreement": {"margin": 0.1, "all methods": {"on_each_member's_sign": {"agree": 2, "disagree": 0}, "on_each_pair's_order": {"agree": 1, "disagree": 0}}, "HSE06 against r²SCAN": {"on_each_member's_sign": {"agree": 2, "disagree": 0}, "on_each_pair's_order": {"agree": 1, "disagree": 0}, "mean_difference": 0.065, "mean_absolute_difference_as_percent_of_the_mean_size": 0.0, "mean_absolute_difference_in_changes_between_members_as_percent_of_their_mean_size": 6.8}, "PBEsol against r²SCAN": {"on_each_member's_sign": {"agree": 2, "disagree": 0}, "on_each_pair's_order": {"agree": 1, "disagree": 0}, "mean_difference": -0.35, "mean_absolute_difference_as_percent_of_the_mean_size": 0.2, "mean_absolute_difference_in_changes_between_members_as_percent_of_their_mean_size": 4.5}}}, {"quantity": "N 1s binding energy from the clean face's vacuum level, in eV", "methods_and_checks": ["Plane-wave PAW DFT in VASP 6.6.1, as the difference of total energies with and without a core hole, corrected on a surface for the hole's periodic images. Each functional takes the same structure, which r²SCAN+rVV10 in our DFT code relaxed, mostly from a learned potential's proposal. Each element's binding energies are tied to one measured line, so the functionals' agreement on their size shows little, and it's their changes between members that test them. The runs have a frozen core, and on our test molecules r²SCAN's 2p shifts of Al, Si, P and S were on average 6 to 7% larger than all-electron PySCF's, by up to 0.6 eV, and some metals' were off by as large a share or more. A small shift whose initial- and final-state parts nearly cancel can be off by a larger one. A member with unlike atoms of an element gives the sort that its note names. Unless the quantity names an element, that atom can be of another element from one member to the next, as the one that binds comes first. Outside metals each face has its own zero, its vacuum level, so a change of binding energy between faces includes that of their potentials, and spectra wouldn't show it as it stands. Members can differ in their site and coverage, and their own records have the known errors."], "members": [{"member": "Zr(NMe₂)₄", "note": "1s of N in C2H6N, bonded to 2 C, and to 2 Zn of the surface; its sort is unchecked against measurements", "r²SCAN": 403.13, "HSE06": 403.14, "PBEsol": 403.35}, {"member": "ZrCp(NMe₂)₃", "note": "1s of N in C2H6N, bonded to 2 C, and to 2 Zn of the surface; its sort is unchecked against measurements", "r²SCAN": 402.83, "HSE06": 402.81, "PBEsol": 403.07}], "agreement": {"margin": 0.1, "all methods": {"on_each_member's_sign": {"agree": 2, "disagree": 0}, "on_each_pair's_order": {"agree": 1, "disagree": 0}}, "HSE06 against r²SCAN": {"on_each_member's_sign": {"agree": 2, "disagree": 0}, "on_each_pair's_order": {"agree": 1, "disagree": 0}, "mean_difference": -0.005, "mean_absolute_difference_as_percent_of_the_mean_size": 0.0, "mean_absolute_difference_in_changes_between_members_as_percent_of_their_mean_size": 10.0}, "PBEsol against r²SCAN": {"on_each_member's_sign": {"agree": 2, "disagree": 0}, "on_each_pair's_order": {"agree": 1, "disagree": 0}, "mean_difference": 0.23, "mean_absolute_difference_as_percent_of_the_mean_size": 0.1, "mean_absolute_difference_in_changes_between_members_as_percent_of_their_mean_size": 6.7}}}, {"quantity": "C 1s binding energy from the clean face's vacuum level, in eV", "methods_and_checks": ["Plane-wave PAW DFT in VASP 6.6.1, as the difference of total energies with and without a core hole, corrected on a surface for the hole's periodic images. Each functional takes the same structure, which r²SCAN+rVV10 in our DFT code relaxed, mostly from a learned potential's proposal. Each element's binding energies are tied to one measured line, so the functionals' agreement on their size shows little, and it's their changes between members that test them. The runs have a frozen core, and on our test molecules r²SCAN's 2p shifts of Al, Si, P and S were on average 6 to 7% larger than all-electron PySCF's, by up to 0.6 eV, and some metals' were off by as large a share or more. A small shift whose initial- and final-state parts nearly cancel can be off by a larger one. A member with unlike atoms of an element gives the sort that its note names. Unless the quantity names an element, that atom can be of another element from one member to the next, as the one that binds comes first. Outside metals each face has its own zero, its vacuum level, so a change of binding energy between faces includes that of their potentials, and spectra wouldn't show it as it stands. Members can differ in their site and coverage, and their own records have the known errors."], "members": [{"member": "Zr(NMe₂)₄", "note": "1s of C in C2H6N, bonded to 3 H and N; its sort is unchecked against measurements", "r²SCAN": 290.21, "HSE06": 290.22, "PBEsol": 290.2}, {"member": "ZrCp(NMe₂)₃", "note": "1s of C in C2H6N, bonded to 3 H and N; its sort is unchecked against measurements", "r²SCAN": 290.11, "HSE06": 290.12, "PBEsol": 290.1}], "agreement": {"margin": 0.1, "all methods": {"on_each_member's_sign": {"agree": 2, "disagree": 0}, "on_each_pair's_order": {"agree": 0, "disagree": 0, "too_close_to_tell": 1}}, "HSE06 against r²SCAN": {"on_each_member's_sign": {"agree": 2, "disagree": 0}, "on_each_pair's_order": {"agree": 0, "disagree": 0, "too_close_to_tell": 1}, "mean_difference": 0.01, "mean_absolute_difference_as_percent_of_the_mean_size": 0.0, "mean_absolute_difference_in_changes_between_members_as_percent_of_their_mean_size": null}, "PBEsol against r²SCAN": {"on_each_member's_sign": {"agree": 2, "disagree": 0}, "on_each_pair's_order": {"agree": 0, "disagree": 0, "too_close_to_tell": 1}, "mean_difference": -0.01, "mean_absolute_difference_as_percent_of_the_mean_size": 0.0, "mean_absolute_difference_in_changes_between_members_as_percent_of_their_mean_size": null}}}, {"quantity": "shift from the substrate's own line, of a surface atom that the species has changed, in eV", "methods_and_checks": ["Plane-wave PAW DFT in VASP 6.6.1, as the difference of total energies with and without a core hole, corrected on a surface for the hole's periodic images. Each functional takes the same structure, which r²SCAN+rVV10 in our DFT code relaxed, mostly from a learned potential's proposal. Each element's binding energies are tied to one measured line, so the functionals' agreement on their size shows little, and it's their changes between members that test them. The runs have a frozen core, and on our test molecules r²SCAN's 2p shifts of Al, Si, P and S were on average 6 to 7% larger than all-electron PySCF's, by up to 0.6 eV, and some metals' were off by as large a share or more. A small shift whose initial- and final-state parts nearly cancel can be off by a larger one. A member with unlike atoms of an element gives the sort that its note names. Unless the quantity names an element, that atom can be of another element from one member to the next, as the one that binds comes first. Outside metals each face has its own zero, its vacuum level, so a change of binding energy between faces includes that of their potentials, and spectra wouldn't show it as it stands. Members can differ in their site and coverage, and their own records have the known errors."], "members": [{"member": "Zr(NMe₂)₄", "note": "2p3/2 of surface Zn bonded to 3 O, and to N of the species; the mean of 2 at -0.03 and 2 at 0.54 in r²SCAN; its sort is unchecked against measurements", "r²SCAN": 0.26, "HSE06": 0.27, "PBEsol": 0.24}, {"member": "ZrCp(NMe₂)₃", "note": "2p3/2 of surface Zn bonded to 3 O, and to N of the species; the mean of 2 at -0.18 and 2 at 0.63 in r²SCAN; its sort is unchecked against measurements", "r²SCAN": 0.23, "HSE06": 0.21, "PBEsol": 0.21}], "agreement": {"margin": 0.1, "all methods": {"on_each_member's_sign": {"agree": 2, "disagree": 0}, "on_each_pair's_order": {"agree": 0, "disagree": 0, "too_close_to_tell": 1}}, "HSE06 against r²SCAN": {"on_each_member's_sign": {"agree": 2, "disagree": 0}, "on_each_pair's_order": {"agree": 0, "disagree": 0, "too_close_to_tell": 1}, "mean_difference": -0.005, "mean_absolute_difference_as_percent_of_the_mean_size": 6.1, "mean_absolute_difference_in_changes_between_members_as_percent_of_their_mean_size": null}, "PBEsol against r²SCAN": {"on_each_member's_sign": {"agree": 2, "disagree": 0}, "on_each_pair's_order": {"agree": 0, "disagree": 0, "too_close_to_tell": 1}, "mean_difference": -0.02, "mean_absolute_difference_as_percent_of_the_mean_size": 8.2, "mean_absolute_difference_in_changes_between_members_as_percent_of_their_mean_size": null}}}]}